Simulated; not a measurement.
{"formula": "SrSnV2O8", "space_group": "C2/c", "property": "point defect", "of": {"defect": "Al on Sn's site"}, "method": {"name": "HSE06 supercell at one k-point, with the atoms held where r²SCAN left them after a search in PBEsol, and corrected for its size", "program": "VASP 6.6.1, with our DFT code for the band gap and the permittivities, and pydefect 0.10.1 for the correction", "known_error": "Only two deep acceptors' levels were checked, which were 0.06 and 0.13 eV deeper than measured; it binds localised holes less deeply than our study in r²SCAN, by up to 2 eV in the widest gaps."}, "notes": ["Charges from +1 to −1 were calculated, in a supercell of 96 atoms whose images lie 10.3 Å apart. There, at one mean-value k-point, away from Γ, VASP relaxed ten defect structures with PBEsol, and then, with r²SCAN, the best at each charge that the defect held. A relaxation stops, often at its first step in the second functional, once it is predicted to gain under 4 meV more in the first or 8 meV in the second, and that gain is counted. One that runs out of steps may have up to 50 meV left. The size correction (after Kumagai and Oba) uses a static permittivity of 7.3 to 10.4 by axis.", "VASP then ran HSE06 on four of the defect's structures and on the perfect cell, with the atoms held. Those are the states that were stable in r²SCAN or might become so, and the hybrid hasn't tested any other charge. The valence-band top is the perfect cell's highest level, moved by r²SCAN's step from its k-point to the true top, and the gap of 4.9 eV is HSE06's by our DFT code. These values leave out spin–orbit coupling, which hardly changes the ground state's gap.", "This Al has no valence electron left to give once the defect's charge is −1, so at +1 the further holes are on the host's atoms. Only the nearest neighbours are listed, so longer bonds may be left out.", "In such a compound of V, HSE06's gap may be too wide as well as too narrow, and the levels' depths err with it.", "The remaining notes are on the crystal's structure and ground state.", "In our tests on thirteen oxides of pentavalent V, the gap in r²SCAN was from 13% narrower than the measured one to 30% wider, and more often wider."], "caution": "Some of these results are doubtful; see the notes after them.", "values": {"host_band_gap_eV": 4.86, "stable_charges": [1, -1], "transition_levels": [{"charges": "+1/-1", "above_valence_band_eV": 1.06, "below_conduction_band_eV": 3.79}]}, "structure": {"cell": {"a": 16.718, "b": 5.669, "c": 8.583, "beta": 118.91}, "sites": [["Sr", "4e", 0, 0.6724, 0.25], ["Sn", "4c", 0.25, 0.25, 0], ["V", "8f", 0.1404, 0.2327, 0.2611], ["O", "8f", 0.0396, 0.2804, 0.087], ["O", "8f", 0.1375, 0.0408, 0.8557], ["O", "8f", 0.1589, 0.4722, 0.4033], ["O", "8f", 0.2254, 0.2254, 0.2083]], "relaxed_in": "r²SCAN", "starting_structure": "a guess, made by putting other elements into another crystal's structure, and relaxing or resizing it with learned potentials"}, "ground_state": {"method": "r²SCAN", "program": "our DFT code", "energy_above_hull_meV_per_atom": 0, "magnetic_order": "none"}, "notes_on_the_results": {"notes": ["As the Fermi level rises through the gap, the defect's charge goes from +1 to −1. (+1/−1) lies 1.06 eV above the valence-band top and 3.79 eV below the conduction-band bottom. It takes more than one electron at once (negative U), and there the charge 0 lies 0.10 eV higher.", "Counting from the valence-band top, the study from r²SCAN's energies, in the same gap, has (+1/0) unsettled at 0.59 eV; (0/−1) at 1.30 eV. That study's energy at a charge of 0 isn't plain r²SCAN's, whose self-interaction tends to spread a carrier. The trapped hole's energy is taken from its orbital, as calculated in the same structure without that carrier.", "At a charge of −1, it has 6 O at 1.87 to 1.94 Å, where Sn had 6 O at 2.02 to 2.07 Å. At a charge of +1, it has 5 O at 1.79 to 1.95 Å, where Sn had 6 O at 2.02 to 2.07 Å (of which 1 O is now 2.31 Å away), and lies 0.3 Å off the site, and one O atom has moved 1.0 Å off its site, and two O have formed a bond of 1.47 Å.", "At a charge of +1, HSE06 leaves a force of 0.9 eV/Å, net of any in the perfect cell, on an atom, so that state might gain up to some tenths of an eV by relaxing. With self-interaction taken out, the study in r²SCAN traps a hole 1.30 eV from the valence-band top, at a charge of 0. Methods can differ by half an eV or more on such a carrier, even on one structure."]}, "run_times": {"this_property": ["Our DFT code, HSE06 single point with band energies (24 atoms, 16 k-points, bands at 2 k-points): 61 s on 16 vCPUs (Intel Xeon).", "Our DFT code, r²SCAN single point with band energies (24 atoms, 60 k-points, bands at 4 k-points): 9 s on 16 vCPUs (Intel Xeon).", "Our DFT code, r²SCAN DFPT Γ-point phonons, permittivity and Born charges with their ground state (24 atoms, 24 k-points, further k-points of its own for the field's response): 54 s on 16 vCPUs (Intel Xeon).", "pydefect, finite-size charge corrections, 20 runs: 2 to 5 s each on 4 vCPUs, summing to 56 s.", "Its runs, timed or not, include those on the perfect crystal, and the semilocal search for the defect's structures."]}}